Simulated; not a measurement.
{"material": "amorphous Nb₀.₈Si₀.₂O₂.₀₆N₀.₂₃ on GaN", "family": "amorphous insulators on GaN and silicon carbide", "design": {"channel": "GaN", "host": "Nb", "guest": "Si", "share": 0.2, "nitrogen": 0.1}, "what": "one periodic stack of amorphous Nb₀.₈Si₀.₂O₂.₀₆N₀.₂₃ and GaN(0001), with two interfaces", "formula": "Ga120Nb27H18N129O77Si7", "method": "Quenched from the melt with the learned potential PET-MAD, and partly relaxed in r²SCAN with the channel's inner planes held. The barriers use this stack's line-up, HSE06 edges for the channel, and dielectric-dependent PBE0 edges for the vibrating glass. The channel is two mirrored halves, whose backs are capped with hydrogen and face each other across a gap.", "check_against_measurements": {"summary": "Barriers for holes were compared with 18 photoemission values from three groups, mostly of simple oxides on GaN. A change of insulator within one group's values was 0.63 eV off, against 1.03 eV for predicting no change, but among the metal oxides alone it was hardly better than predicting no change. Barriers for electrons failed the same check (1.6 eV off, no better than no change), and oxynitrides, the interface's own dipole and the other properties are unchecked.", "properties": {"barrier for holes": {"bar": "missed, with an error in a change of 0.63 eV, where 0.5 was allowed and predicting no change gives 1.03", "least_change_taken_as_resolved": "0.65 eV"}}, "failed": {"barrier for electrons": "an error in a change of 1.63 eV, against a bar of 0.50 and 1.60 for predicting no change"}}, "known_limit": "Against 12 measured cases on GaN and SiC, ten of this method's conduction edges were within about 0.8 eV, as often high as low. MgO's was about 3 eV too low, and that of an oxide of Al and Ti 1.5 eV too high. So a change in the barrier for electrons between insulators was no better than predicting none.", "caveats": ["By our own rule, a cell is partly crystallised if its cations' strongest Bragg peak is over half a perfect crystal's. Glassy ones have 0.15 to 0.4 of it, and some lie between.", "The hybrid's gaps of these glasses can miss those of real films by about 2 eV either way. Silica's is 9.9 eV against a measured 8.9 (Afanas'ev and Stesmans, 2000), and MgO's barriers on GaN are 2.3 eV for holes and 0.1 for electrons, against a measured 1.2 and 2.8 (Supardan and colleagues, 2019)."], "quench_ps": 13.8, "partly_crystallised": false, "strongest_bragg_peak_of_the_cations": 0.222, "barriers_ev": {"electrons": 0.448, "holes": 1.236}, "r2scan_gap_at_one_k_point_ev": 2.24, "largest_force_left_ev_angstrom": 0.09, "structure_from_learned_potential": {"lattice_angstrom": [[9.567, 5.524, 0.0], [-9.567, 5.524, 0.0], [0.0, 0.0, 49.984]], "sites_fractional": [["Ga", 0.9929, 0.4968, 0.5621], ["Ga", 0.1668, 0.835, 0.5615], ["Ga", 0.9984, 0.9994, 0.5616], ["Ga", 0.1653, 0.3331, 0.5611], ["Ga", 0.332, 0.6683, 0.5612], ["Ga", 0.3363, 0.1676, 0.5618], ["Ga", 0.4958, 0.4995, 0.5611], ["Ga", 0.6646, 0.832, 0.5603], ["Ga", 0.5017, 0.0002, 0.5612], ["Ga", 0.6656, 0.3252, 0.5584], ["Ga", 0.824, 0.6571, 0.5619], ["Ga", 0.8342, 0.1661, 0.5624], ["N", 0.1618, 0.6649, 0.5499], ["N", 0.3346, 0.001, 0.5485], ["N", 0.1674, 0.1657, 0.5489], ["N", 0.3294, 0.5006, 0.5485], ["N", 0.4984, 0.832, 0.5475], ["N", 0.5002, 0.3337, 0.5488], ["N", 0.6627, 0.6642, 0.5486], ["N", 0.8333, 0.9989, 0.549], ["N", 0.6688, 0.1614, 0.5468], ["N", 0.8301, 0.497, 0.5474], ["N", 0.9932, 0.8281, 0.5499], ["N", 0.9987, 0.3338, 0.5489], ["Ga", 0.1659, 0.6662, 0.51], ["Ga", 0.3341, 0.0005, 0.5095], ["Ga", 0.167, 0.1665, 0.5096], ["Ga", 0.3326, 0.5003, 0.5094], ["Ga", 0.4998, 0.8335, 0.5091], ["Ga", 0.4997, 0.3333, 0.5093], ["Ga", 0.6663, 0.6662, 0.5094], ["Ga", 0.8335, 0.0004, 0.5096], ["Ga", 0.6672, 0.1653, 0.5087], ["Ga", 0.8335, 0.5, 0.509], ["Ga", 0.9988, 0.8324, 0.51], ["Ga", 0.9994, 0.3334, 0.5097], ["N", 0.0, 0.5, 0.4966], ["N", 0.1667, 0.8333, 0.4966], ["N", 0.0, 0.0, 0.4966], ["N", 0.1667, 0.3333, 0.4966], ["N", 0.3333, 0.6667, 0.4966], ["N", 0.3333, 0.1667, 0.4966], ["N", 0.5, 0.5, 0.4966], ["N", 0.6667, 0.8333, 0.4966], ["N", 0.5, 0.0, 0.4966], ["N", 0.6667, 0.3333, 0.4966], ["N", 0.8333, 0.6667, 0.4966], ["N", 0.8333, 0.1667, 0.4966], ["Ga", 0.0, 0.5, 0.4574], ["Ga", 0.1667, 0.8333, 0.4574], ["Ga", 0.0, 0.0, 0.4574], ["Ga", 0.1667, 0.3333, 0.4574], ["Ga", 0.3333, 0.6667, 0.4574], ["Ga", 0.3333, 0.1667, 0.4574], ["Ga", 0.5, 0.5, 0.4574], ["Ga", 0.6667, 0.8333, 0.4574], ["Ga", 0.5, 0.0, 0.4574], ["Ga", 0.6667, 0.3333, 0.4574], ["Ga", 0.8333, 0.6667, 0.4574], ["Ga", 0.8333, 0.1667, 0.4574], ["N", 0.1667, 0.6667, 0.4446], ["N", 0.3333, 1.0, 0.4446], ["N", 0.1667, 0.1667, 0.4446], ["N", 0.3333, 0.5, 0.4446], ["N", 0.5, 0.8333, 0.4446], ["N", 0.5, 0.3333, 0.4446], ["N", 0.6667, 0.6667, 0.4446], ["N", 0.8333, 1.0, 0.4446], ["N", 0.6667, 0.1667, 0.4446], ["N", 0.8333, 0.5, 0.4446], ["N", 0.0, 0.8333, 0.4446], ["N", 1.0, 0.3333, 0.4446], ["Ga", 0.1667, 0.6667, 0.4055], ["Ga", 0.3333, 1.0, 0.4055], ["Ga", 0.1667, 0.1667, 0.4055], ["Ga", 0.3333, 0.5, 0.4055], ["Ga", 0.5, 0.8333, 0.4055], ["Ga", 0.5, 0.3333, 0.4055], ["Ga", 0.6667, 0.6667, 0.4055], ["Ga", 0.8333, 1.0, 0.4055], ["Ga", 0.6667, 0.1667, 0.4055], ["Ga", 0.8333, 0.5, 0.4055], ["Ga", 0.0, 0.8333, 0.4055], ["Ga", 1.0, 0.3333, 0.4055], ["N", 0.0, 0.5, 0.3926], ["N", 0.1667, 0.8333, 0.3926], ["N", 0.0, 0.0, 0.3926], ["N", 0.1667, 0.3333, 0.3926], ["N", 0.3333, 0.6667, 0.3926], ["N", 0.3333, 0.1667, 0.3926], ["N", 0.5, 0.5, 0.3926], ["N", 0.6667, 0.8333, 0.3926], ["N", 0.5, 0.0, 0.3926], ["N", 0.6667, 0.3333, 0.3926], ["N", 0.8333, 0.6667, 0.3926], ["N", 0.8333, 0.1667, 0.3926], ["Ga", 0.0, 0.5, 0.3535], ["Ga", 0.1667, 0.8333, 0.3535], ["Ga", 0.0, 0.0, 0.3535], ["Ga", 0.1667, 0.3333, 0.3535], ["Ga", 0.3333, 0.6667, 0.3535], ["Ga", 0.3333, 0.1667, 0.3535], ["Ga", 0.5, 0.5, 0.3535], ["Ga", 0.6667, 0.8333, 0.3535], ["Ga", 0.5, 0.0, 0.3535], ["Ga", 0.6667, 0.3333, 0.3535], ["Ga", 0.8333, 0.6667, 0.3535], ["Ga", 0.8333, 0.1667, 0.3535], ["N", 0.1667, 0.6667, 0.3407], ["N", 0.3333, 1.0, 0.3407], ["N", 0.1667, 0.1667, 0.3407], ["N", 0.3333, 0.5, 0.3407], ["N", 0.5, 0.8333, 0.3407], ["N", 0.5, 0.3333, 0.3407], ["N", 0.6667, 0.6667, 0.3407], ["N", 0.8333, 1.0, 0.3407], ["N", 0.6667, 0.1667, 0.3407], ["N", 0.8333, 0.5, 0.3407], ["N", 0.0, 0.8333, 0.3407], ["N", 1.0, 0.3333, 0.3407], ["H", 0.3333, 1.0, 0.3203], ["H", 0.1667, 0.1667, 0.3203], ["H", 0.3333, 0.5, 0.3203], ["H", 0.5, 0.8333, 0.3203], ["H", 0.6667, 0.6667, 0.3203], ["H", 0.6667, 0.1667, 0.3203], ["H", 0.8333, 0.5, 0.3203], ["H", 0.0, 0.8333, 0.3203], ["H", 1.0, 0.3333, 0.3203], ["Ga", 0.9989, 0.5028, 0.0014], ["Ga", 0.1655, 0.8338, 0.0012], ["Ga", 0.9992, 0.0003, 0.999], ["Ga", 0.1678, 0.3332, 0.0006], ["Ga", 0.3314, 0.6688, 0.0001], ["Ga", 0.3311, 0.1643, 0.9994], ["Ga", 0.5011, 0.5027, 0.9997], ["Ga", 0.6675, 0.8369, 0.9995], ["Ga", 0.5006, 0.0034, 0.9999], ["Ga", 0.667, 0.3339, 0.0001], ["Ga", 0.8309, 0.6713, 0.9987], ["Ga", 0.831, 0.1669, 0.0004], ["N", 0.1652, 0.6673, 0.0137], ["N", 0.3332, 0.0008, 0.0134], ["N", 0.166, 0.1656, 0.0131], ["N", 0.3337, 0.5017, 0.0123], ["N", 0.5001, 0.8356, 0.0123], ["N", 0.4982, 0.3336, 0.0116], ["N", 0.6655, 0.6694, 0.0129], ["N", 0.8339, 0.0015, 0.0128], ["N", 0.6668, 0.1685, 0.0137], ["N", 0.831, 0.504, 0.0123], ["N", 0.9975, 0.834, 0.0132], ["N", 0.0001, 0.3344, 0.0123], ["Ga", 0.1668, 0.6671, 0.0523], ["Ga", 0.3336, 0.0004, 0.052], ["Ga", 0.1665, 0.1657, 0.0518], ["Ga", 0.3338, 0.5004, 0.0516], ["Ga", 0.5004, 0.8339, 0.0515], ["Ga", 0.4995, 0.3331, 0.0514], ["Ga", 0.6671, 0.6674, 0.0517], ["Ga", 0.8337, 0.9999, 0.0517], ["Ga", 0.6666, 0.1667, 0.0521], ["Ga", 0.8327, 0.5011, 0.0516], ["Ga", 0.9993, 0.8334, 0.0517], ["Ga", 1.0, 0.3331, 0.0518], ["N", 0.0, 0.5, 0.0648], ["N", 0.1667, 0.8333, 0.0648], ["N", 0.0, 0.0, 0.0648], ["N", 0.1667, 0.3333, 0.0648], ["N", 0.3333, 0.6667, 0.0648], ["N", 0.3333, 0.1667, 0.0648], ["N", 0.5, 0.5, 0.0648], ["N", 0.6667, 0.8333, 0.0648], ["N", 0.5, 0.0, 0.0648], ["N", 0.6667, 0.3333, 0.0648], ["N", 0.8333, 0.6667, 0.0648], ["N", 0.8333, 0.1667, 0.0648], ["Ga", 0.0, 0.5, 0.1039], ["Ga", 0.1667, 0.8333, 0.1039], ["Ga", 0.0, 0.0, 0.1039], ["Ga", 0.1667, 0.3333, 0.1039], ["Ga", 0.3333, 0.6667, 0.1039], ["Ga", 0.3333, 0.1667, 0.1039], ["Ga", 0.5, 0.5, 0.1039], ["Ga", 0.6667, 0.8333, 0.1039], ["Ga", 0.5, 0.0, 0.1039], ["Ga", 0.6667, 0.3333, 0.1039], ["Ga", 0.8333, 0.6667, 0.1039], ["Ga", 0.8333, 0.1667, 0.1039], ["N", 0.1667, 0.6667, 0.1167], ["N", 0.3333, 1.0, 0.1167], ["N", 0.1667, 0.1667, 0.1167], ["N", 0.3333, 0.5, 0.1167], ["N", 0.5, 0.8333, 0.1167], ["N", 0.5, 0.3333, 0.1167], ["N", 0.6667, 0.6667, 0.1167], ["N", 0.8333, 1.0, 0.1167], ["N", 0.6667, 0.1667, 0.1167], ["N", 0.8333, 0.5, 0.1167], ["N", 0.0, 0.8333, 0.1167], ["N", 1.0, 0.3333, 0.1167], ["Ga", 0.1667, 0.6667, 0.1559], ["Ga", 0.3333, 1.0, 0.1559], ["Ga", 0.1667, 0.1667, 0.1559], ["Ga", 0.3333, 0.5, 0.1559], ["Ga", 0.5, 0.8333, 0.1559], ["Ga", 0.5, 0.3333, 0.1559], ["Ga", 0.6667, 0.6667, 0.1559], ["Ga", 0.8333, 1.0, 0.1559], ["Ga", 0.6667, 0.1667, 0.1559], ["Ga", 0.8333, 0.5, 0.1559], ["Ga", 0.0, 0.8333, 0.1559], ["Ga", 1.0, 0.3333, 0.1559], ["N", 0.0, 0.5, 0.1687], ["N", 0.1667, 0.8333, 0.1687], ["N", 0.0, 0.0, 0.1687], ["N", 0.1667, 0.3333, 0.1687], ["N", 0.3333, 0.6667, 0.1687], ["N", 0.3333, 0.1667, 0.1687], ["N", 0.5, 0.5, 0.1687], ["N", 0.6667, 0.8333, 0.1687], ["N", 0.5, 0.0, 0.1687], ["N", 0.6667, 0.3333, 0.1687], ["N", 0.8333, 0.6667, 0.1687], ["N", 0.8333, 0.1667, 0.1687], ["Ga", 0.0, 0.5, 0.2078], ["Ga", 0.1667, 0.8333, 0.2078], ["Ga", 0.0, 0.0, 0.2078], ["Ga", 0.1667, 0.3333, 0.2078], ["Ga", 0.3333, 0.6667, 0.2078], ["Ga", 0.3333, 0.1667, 0.2078], ["Ga", 0.5, 0.5, 0.2078], ["Ga", 0.6667, 0.8333, 0.2078], ["Ga", 0.5, 0.0, 0.2078], ["Ga", 0.6667, 0.3333, 0.2078], ["Ga", 0.8333, 0.6667, 0.2078], ["Ga", 0.8333, 0.1667, 0.2078], ["N", 0.1667, 0.6667, 0.2206], ["N", 0.3333, 1.0, 0.2206], ["N", 0.1667, 0.1667, 0.2206], ["N", 0.3333, 0.5, 0.2206], ["N", 0.5, 0.8333, 0.2206], ["N", 0.5, 0.3333, 0.2206], ["N", 0.6667, 0.6667, 0.2206], ["N", 0.8333, 1.0, 0.2206], ["N", 0.6667, 0.1667, 0.2206], ["N", 0.8333, 0.5, 0.2206], ["N", 0.0, 0.8333, 0.2206], ["N", 1.0, 0.3333, 0.2206], ["H", 0.3333, 1.0, 0.2411], ["H", 0.1667, 0.1667, 0.2411], ["H", 0.3333, 0.5, 0.2411], ["H", 0.5, 0.8333, 0.2411], ["H", 0.6667, 0.6667, 0.2411], ["H", 0.6667, 0.1667, 0.2411], ["H", 0.8333, 0.5, 0.2411], ["H", 0.0, 0.8333, 0.2411], ["H", 1.0, 0.3333, 0.2411], ["Nb", 0.9999, 0.0784, 0.8412], ["Si", 0.3828, 0.0075, 0.8245], ["O", 0.8778, 0.6383, 0.81], ["N", 0.2154, 0.6702, 0.7465], ["O", 0.3389, 0.1773, 0.5998], ["O", 0.3092, 0.6665, 0.9644], ["O", 0.5326, 0.5344, 0.9629], ["O", 0.4449, 0.4717, 0.597], ["O", 0.3093, 0.145, 0.9618], ["O", 0.7965, 0.8533, 0.9177], ["O", 0.6759, 0.3171, 0.9636], ["Nb", 0.6567, 0.1838, 0.9386], ["O", 0.7436, 0.6468, 0.8517], ["Si", 0.7238, 0.5959, 0.8206], ["N", 0.106, 0.9265, 0.6516], ["O", 0.8312, 0.3458, 0.919], ["Si", 0.452, 0.3238, 0.8224], ["O", 0.5524, 0.8493, 0.7445], ["O", 0.7582, 0.5935, 0.7166], ["O", 0.9739, 0.6687, 0.9194], ["O", 0.6468, 0.6111, 0.9052], ["O", 0.4041, 0.3711, 0.8498], ["Nb", 0.1847, 0.7147, 0.7101], ["O", 0.6429, 0.0163, 0.6403], ["O", 0.172, 0.8632, 0.7094], ["Si", 0.2027, 0.2588, 0.7848], ["O", 0.1601, 0.9914, 0.9218], ["Nb", 0.0146, 0.8352, 0.9434], ["O", 0.0005, 0.5658, 0.7023], ["O", 0.3293, 0.8291, 0.9227], ["O", 0.9943, 0.2205, 0.7223], ["O", 0.8238, 0.2959, 0.6879], ["Nb", 0.2682, 0.7692, 0.7816], ["O", 0.6734, 0.2856, 0.5946], ["O", 0.5692, 0.3853, 0.634], ["Nb", 0.3725, 0.5995, 0.676], ["O", 0.4315, 0.1702, 0.8257], ["O", 0.0899, 0.2688, 0.862], ["Nb", 0.6612, 0.1284, 0.6729], ["O", 0.4948, 0.1424, 0.9181], ["N", 0.5345, 0.0077, 0.5982], ["N", 0.4946, 0.0286, 0.9625], ["O", 0.9439, 0.0732, 0.6529], ["O", 0.6164, 0.4303, 0.8182], ["O", 0.6798, 0.8456, 0.9619], ["O", 0.1745, 0.5572, 0.919], ["Nb", 0.7377, 0.7665, 0.8783], ["O", 0.9428, 0.4861, 0.5984], ["O", 0.1746, 0.0965, 0.8594], ["O", 0.7687, 0.5902, 0.5972], ["O", 0.9803, 0.927, 0.8181], ["O", 0.2076, 0.1956, 0.6389], ["O", 0.3552, 0.7098, 0.5976], ["Nb", 0.9877, 0.5128, 0.9287], ["O", 0.8898, 0.5316, 0.6506], ["Si", 0.3209, 0.6833, 0.9328], ["Si", 0.6797, 0.1444, 0.6136], ["O", 0.1928, 0.5784, 0.6746], ["O", 0.2919, 0.4725, 0.7144], ["O", 0.1746, 0.8803, 0.5972], ["Si", 0.5472, 0.8493, 0.7126], ["O", 0.8054, 0.1462, 0.9635], ["O", 0.1451, 0.6755, 0.8075], ["O", 0.828, 0.0869, 0.8399], ["Nb", 0.5158, 0.8374, 0.6155], ["O", 0.4612, 0.6795, 0.9238], ["O", 0.3886, 0.7786, 0.7008], ["O", 0.5074, 0.1245, 0.6786], ["O", 0.1456, 0.3183, 0.598], ["N", 0.1582, 0.846, 0.9635], ["N", 0.6102, 0.8087, 0.863], ["O", 0.0145, 0.022, 0.5997], ["O", 0.278, 0.2817, 0.91], ["O", 0.4932, 0.9893, 0.8436], ["O", 0.9058, 0.8816, 0.6967], ["O", 0.9986, 0.1519, 0.9201], ["Nb", 0.9668, 0.4509, 0.6718], ["O", 0.6484, 0.8159, 0.5977], ["Nb", 0.2481, 0.2705, 0.8732], ["O", 0.3728, 0.4602, 0.6563], ["O", 0.8323, 0.7042, 0.9616], ["Nb", 0.3177, 0.5576, 0.7508], ["Nb", 0.1621, 0.0137, 0.6178], ["O", 0.0208, 0.3501, 0.6462], ["Nb", 0.0504, 0.0218, 0.6741], ["N", 0.1995, 0.3901, 0.766], ["Nb", 0.785, 0.457, 0.6171], ["Nb", 0.1645, 0.1703, 0.9415], ["Nb", 0.7558, 0.7454, 0.7172], ["Nb", 0.6082, 0.7566, 0.7751], ["O", 0.1292, 0.8514, 0.7771], ["O", 0.1738, 0.1584, 0.7585], ["N", 0.8397, 0.1661, 0.6012], ["Nb", 0.3454, 0.9927, 0.9393], ["O", 0.3985, 0.9535, 0.7947], ["O", 0.3908, 0.6882, 0.7842], ["O", 0.1793, 0.3082, 0.9641], ["O", 0.5054, 0.5877, 0.7549], ["O", 0.6591, 0.6724, 0.8026], ["O", 0.186, 0.163, 0.6978], ["Nb", 0.8335, 0.0257, 0.9367], ["Nb", 0.6383, 0.9465, 0.8382], ["O", 0.7256, 0.2606, 0.6387], ["O", 0.6309, 0.8949, 0.8028], ["Nb", 0.6201, 0.6763, 0.9385], ["O", 0.7019, 0.0535, 0.9182], ["N", 0.9972, 0.0039, 0.9605], ["Nb", 0.163, 0.2612, 0.7272], ["O", 0.9901, 0.5037, 0.9645], ["O", 0.9052, 0.9319, 0.8682], ["O", 0.7712, 0.81, 0.7535], ["O", 0.4638, 0.7365, 0.6507], ["O", 0.2189, 0.9123, 0.8325], ["Nb", 0.0037, 0.2103, 0.6223], ["O", 0.656, 0.9912, 0.6982], ["Nb", 0.0546, 0.8095, 0.81], ["O", 0.5768, 0.7202, 0.7011], ["O", 0.0932, 0.193, 0.8092], ["O", 0.3591, 0.322, 0.7973], ["Nb", 0.3983, 0.352, 0.6252]]}, "structure_after_r2scan": {"lattice_angstrom": [[9.567, 5.524, 0.0], [-9.567, 5.524, 0.0], [0.0, 0.0, 49.984]], "sites_fractional": [["Ga", 0.9954, 0.4969, 0.5622], ["Ga", 0.1679, 0.8347, 0.5611], ["Ga", 0.0004, 0.9995, 0.5618], ["Ga", 0.1669, 0.3329, 0.5613], ["Ga", 0.334, 0.669, 0.5612], ["Ga", 0.3379, 0.1676, 0.5617], ["Ga", 0.4973, 0.4991, 0.5613], ["Ga", 0.6664, 0.8318, 0.5604], ["Ga", 0.5035, 0.0005, 0.5615], ["Ga", 0.6677, 0.3256, 0.5589], ["Ga", 0.8258, 0.6568, 0.5624], ["Ga", 0.8359, 0.1662, 0.5624], ["N", 0.1637, 0.665, 0.5497], ["N", 0.3362, 0.0012, 0.5485], ["N", 0.1692, 0.1657, 0.5489], ["N", 0.3313, 0.5007, 0.5487], ["N", 0.5005, 0.8326, 0.5476], ["N", 0.5022, 0.3338, 0.5489], ["N", 0.6645, 0.6637, 0.5489], ["N", 0.8351, 0.999, 0.549], ["N", 0.6704, 0.1621, 0.547], ["N", 0.8319, 0.497, 0.5477], ["N", 0.9943, 0.8282, 0.5499], ["N", 0.0006, 0.3338, 0.5489], ["Ga", 0.166, 0.6661, 0.5099], ["Ga", 0.3345, 0.0006, 0.5095], ["Ga", 0.1672, 0.1666, 0.5097], ["Ga", 0.3328, 0.5003, 0.5095], ["Ga", 0.5001, 0.8337, 0.5092], ["Ga", 0.5, 0.3333, 0.5094], ["Ga", 0.6666, 0.6662, 0.5096], ["Ga", 0.8336, 0.0004, 0.5097], ["Ga", 0.6673, 0.1653, 0.5088], ["Ga", 0.8337, 0.5001, 0.5091], ["Ga", 0.9986, 0.8324, 0.5101], ["Ga", 0.9996, 0.3334, 0.5098], ["N", 0.0, 0.5, 0.4966], ["N", 0.1667, 0.8333, 0.4966], ["N", 0.0, 0.0, 0.4966], ["N", 0.1667, 0.3333, 0.4966], ["N", 0.3333, 0.6667, 0.4966], ["N", 0.3333, 0.1667, 0.4966], ["N", 0.5, 0.5, 0.4966], ["N", 0.6667, 0.8333, 0.4966], ["N", 0.5, 0.0, 0.4966], ["N", 0.6667, 0.3333, 0.4966], ["N", 0.8333, 0.6667, 0.4966], ["N", 0.8333, 0.1667, 0.4966], ["Ga", 0.0, 0.5, 0.4574], ["Ga", 0.1667, 0.8333, 0.4574], ["Ga", 0.0, 0.0, 0.4574], ["Ga", 0.1667, 0.3333, 0.4574], ["Ga", 0.3333, 0.6667, 0.4574], ["Ga", 0.3333, 0.1667, 0.4574], ["Ga", 0.5, 0.5, 0.4574], ["Ga", 0.6667, 0.8333, 0.4574], ["Ga", 0.5, 0.0, 0.4574], ["Ga", 0.6667, 0.3333, 0.4574], ["Ga", 0.8333, 0.6667, 0.4574], ["Ga", 0.8333, 0.1667, 0.4574], ["N", 0.1667, 0.6667, 0.4446], ["N", 0.3333, 1.0, 0.4446], ["N", 0.1667, 0.1667, 0.4446], ["N", 0.3333, 0.5, 0.4446], ["N", 0.5, 0.8333, 0.4446], ["N", 0.5, 0.3333, 0.4446], ["N", 0.6667, 0.6667, 0.4446], ["N", 0.8333, 1.0, 0.4446], ["N", 0.6667, 0.1667, 0.4446], ["N", 0.8333, 0.5, 0.4446], ["N", 0.0, 0.8333, 0.4446], ["N", 1.0, 0.3333, 0.4446], ["Ga", 0.1667, 0.6667, 0.4055], ["Ga", 0.3333, 1.0, 0.4055], ["Ga", 0.1667, 0.1667, 0.4055], ["Ga", 0.3333, 0.5, 0.4055], ["Ga", 0.5, 0.8333, 0.4055], ["Ga", 0.5, 0.3333, 0.4055], ["Ga", 0.6667, 0.6667, 0.4055], ["Ga", 0.8333, 1.0, 0.4055], ["Ga", 0.6667, 0.1667, 0.4055], ["Ga", 0.8333, 0.5, 0.4055], ["Ga", 0.0, 0.8333, 0.4055], ["Ga", 1.0, 0.3333, 0.4055], ["N", 0.0, 0.5, 0.3926], ["N", 0.1667, 0.8333, 0.3926], ["N", 0.0, 0.0, 0.3926], ["N", 0.1667, 0.3333, 0.3926], ["N", 0.3333, 0.6667, 0.3926], ["N", 0.3333, 0.1667, 0.3926], ["N", 0.5, 0.5, 0.3926], ["N", 0.6667, 0.8333, 0.3926], ["N", 0.5, 0.0, 0.3926], ["N", 0.6667, 0.3333, 0.3926], ["N", 0.8333, 0.6667, 0.3926], ["N", 0.8333, 0.1667, 0.3926], ["Ga", 0.0, 0.5, 0.3535], ["Ga", 0.1667, 0.8333, 0.3535], ["Ga", 0.0, 0.0, 0.3535], ["Ga", 0.1667, 0.3333, 0.3535], ["Ga", 0.3333, 0.6667, 0.3535], ["Ga", 0.3333, 0.1667, 0.3535], ["Ga", 0.5, 0.5, 0.3535], ["Ga", 0.6667, 0.8333, 0.3535], ["Ga", 0.5, 0.0, 0.3535], ["Ga", 0.6667, 0.3333, 0.3535], ["Ga", 0.8333, 0.6667, 0.3535], ["Ga", 0.8333, 0.1667, 0.3535], ["N", 0.1667, 0.6667, 0.3407], ["N", 0.3333, 1.0, 0.3407], ["N", 0.1667, 0.1667, 0.3407], ["N", 0.3333, 0.5, 0.3407], ["N", 0.5, 0.8333, 0.3407], ["N", 0.5, 0.3333, 0.3407], ["N", 0.6667, 0.6667, 0.3407], ["N", 0.8333, 1.0, 0.3407], ["N", 0.6667, 0.1667, 0.3407], ["N", 0.8333, 0.5, 0.3407], ["N", 0.0, 0.8333, 0.3407], ["N", 1.0, 0.3333, 0.3407], ["H", 0.3333, 1.0, 0.3203], ["H", 0.1667, 0.1667, 0.3203], ["H", 0.3333, 0.5, 0.3203], ["H", 0.5, 0.8333, 0.3203], ["H", 0.6667, 0.6667, 0.3203], ["H", 0.6667, 0.1667, 0.3203], ["H", 0.8333, 0.5, 0.3203], ["H", 0.0, 0.8333, 0.3203], ["H", 1.0, 0.3333, 0.3203], ["Ga", 0.0003, 0.5033, 0.0011], ["Ga", 0.1669, 0.8342, 0.0011], ["Ga", 0.0002, 0.0013, 0.9992], ["Ga", 0.1694, 0.3337, 0.0004], ["Ga", 0.3327, 0.669, 0.0001], ["Ga", 0.332, 0.1647, 0.9993], ["Ga", 0.5026, 0.5035, 0.9997], ["Ga", 0.6685, 0.837, 0.9995], ["Ga", 0.5017, 0.0038, 1.0], ["Ga", 0.6685, 0.3343, 0.0001], ["Ga", 0.8326, 0.672, 0.9987], ["Ga", 0.8316, 0.1669, 0.0003], ["N", 0.1667, 0.6676, 0.0136], ["N", 0.3342, 0.0014, 0.0134], ["N", 0.1674, 0.1664, 0.0131], ["N", 0.3351, 0.5019, 0.0123], ["N", 0.5015, 0.8358, 0.0122], ["N", 0.4996, 0.3341, 0.0115], ["N", 0.6672, 0.6702, 0.0128], ["N", 0.8343, 0.0019, 0.0128], ["N", 0.6681, 0.1689, 0.0137], ["N", 0.8326, 0.5045, 0.0123], ["N", 0.9989, 0.8347, 0.0131], ["N", 0.0012, 0.3348, 0.012], ["Ga", 0.1669, 0.6671, 0.0522], ["Ga", 0.3336, 0.0005, 0.052], ["Ga", 0.1666, 0.1659, 0.0518], ["Ga", 0.3338, 0.5003, 0.0516], ["Ga", 0.5006, 0.834, 0.0515], ["Ga", 0.4996, 0.3331, 0.0513], ["Ga", 0.6673, 0.6675, 0.0517], ["Ga", 0.8337, 0.9999, 0.0517], ["Ga", 0.6667, 0.1667, 0.0521], ["Ga", 0.8329, 0.5012, 0.0516], ["Ga", 0.9994, 0.8335, 0.0517], ["Ga", 0.0001, 0.3331, 0.0517], ["N", 0.0, 0.5, 0.0648], ["N", 0.1667, 0.8333, 0.0648], ["N", 0.0, 0.0, 0.0648], ["N", 0.1667, 0.3333, 0.0648], ["N", 0.3333, 0.6667, 0.0648], ["N", 0.3333, 0.1667, 0.0648], ["N", 0.5, 0.5, 0.0648], ["N", 0.6667, 0.8333, 0.0648], ["N", 0.5, 0.0, 0.0648], ["N", 0.6667, 0.3333, 0.0648], ["N", 0.8333, 0.6667, 0.0648], ["N", 0.8333, 0.1667, 0.0648], ["Ga", 0.0, 0.5, 0.1039], ["Ga", 0.1667, 0.8333, 0.1039], ["Ga", 0.0, 0.0, 0.1039], ["Ga", 0.1667, 0.3333, 0.1039], ["Ga", 0.3333, 0.6667, 0.1039], ["Ga", 0.3333, 0.1667, 0.1039], ["Ga", 0.5, 0.5, 0.1039], ["Ga", 0.6667, 0.8333, 0.1039], ["Ga", 0.5, 0.0, 0.1039], ["Ga", 0.6667, 0.3333, 0.1039], ["Ga", 0.8333, 0.6667, 0.1039], ["Ga", 0.8333, 0.1667, 0.1039], ["N", 0.1667, 0.6667, 0.1167], ["N", 0.3333, 1.0, 0.1167], ["N", 0.1667, 0.1667, 0.1167], ["N", 0.3333, 0.5, 0.1167], ["N", 0.5, 0.8333, 0.1167], ["N", 0.5, 0.3333, 0.1167], ["N", 0.6667, 0.6667, 0.1167], ["N", 0.8333, 1.0, 0.1167], ["N", 0.6667, 0.1667, 0.1167], ["N", 0.8333, 0.5, 0.1167], ["N", 0.0, 0.8333, 0.1167], ["N", 1.0, 0.3333, 0.1167], ["Ga", 0.1667, 0.6667, 0.1559], ["Ga", 0.3333, 1.0, 0.1559], ["Ga", 0.1667, 0.1667, 0.1559], ["Ga", 0.3333, 0.5, 0.1559], ["Ga", 0.5, 0.8333, 0.1559], ["Ga", 0.5, 0.3333, 0.1559], ["Ga", 0.6667, 0.6667, 0.1559], ["Ga", 0.8333, 1.0, 0.1559], ["Ga", 0.6667, 0.1667, 0.1559], ["Ga", 0.8333, 0.5, 0.1559], ["Ga", 0.0, 0.8333, 0.1559], ["Ga", 1.0, 0.3333, 0.1559], ["N", 0.0, 0.5, 0.1687], ["N", 0.1667, 0.8333, 0.1687], ["N", 0.0, 0.0, 0.1687], ["N", 0.1667, 0.3333, 0.1687], ["N", 0.3333, 0.6667, 0.1687], ["N", 0.3333, 0.1667, 0.1687], ["N", 0.5, 0.5, 0.1687], ["N", 0.6667, 0.8333, 0.1687], ["N", 0.5, 0.0, 0.1687], ["N", 0.6667, 0.3333, 0.1687], ["N", 0.8333, 0.6667, 0.1687], ["N", 0.8333, 0.1667, 0.1687], ["Ga", 0.0, 0.5, 0.2078], ["Ga", 0.1667, 0.8333, 0.2078], ["Ga", 0.0, 0.0, 0.2078], ["Ga", 0.1667, 0.3333, 0.2078], ["Ga", 0.3333, 0.6667, 0.2078], ["Ga", 0.3333, 0.1667, 0.2078], ["Ga", 0.5, 0.5, 0.2078], ["Ga", 0.6667, 0.8333, 0.2078], ["Ga", 0.5, 0.0, 0.2078], ["Ga", 0.6667, 0.3333, 0.2078], ["Ga", 0.8333, 0.6667, 0.2078], ["Ga", 0.8333, 0.1667, 0.2078], ["N", 0.1667, 0.6667, 0.2206], ["N", 0.3333, 1.0, 0.2206], ["N", 0.1667, 0.1667, 0.2206], ["N", 0.3333, 0.5, 0.2206], ["N", 0.5, 0.8333, 0.2206], ["N", 0.5, 0.3333, 0.2206], ["N", 0.6667, 0.6667, 0.2206], ["N", 0.8333, 1.0, 0.2206], ["N", 0.6667, 0.1667, 0.2206], ["N", 0.8333, 0.5, 0.2206], ["N", 0.0, 0.8333, 0.2206], ["N", 1.0, 0.3333, 0.2206], ["H", 0.3333, 1.0, 0.2411], ["H", 0.1667, 0.1667, 0.2411], ["H", 0.3333, 0.5, 0.2411], ["H", 0.5, 0.8333, 0.2411], ["H", 0.6667, 0.6667, 0.2411], ["H", 0.6667, 0.1667, 0.2411], ["H", 0.8333, 0.5, 0.2411], ["H", 0.0, 0.8333, 0.2411], ["H", 1.0, 0.3333, 0.2411], ["Nb", 0.0257, 0.0671, 0.8422], ["Si", 0.4139, 0.0038, 0.8257], ["O", 0.9088, 0.6255, 0.8123], ["N", 0.2417, 0.6616, 0.7487], ["O", 0.3433, 0.1776, 0.5998], ["O", 0.3143, 0.6668, 0.9644], ["O", 0.5349, 0.5356, 0.963], ["O", 0.4508, 0.4719, 0.5973], ["O", 0.3101, 0.1438, 0.9619], ["O", 0.8026, 0.8528, 0.9176], ["O", 0.6785, 0.3154, 0.9637], ["Nb", 0.6646, 0.187, 0.9383], ["O", 0.765, 0.6345, 0.8525], ["Si", 0.7535, 0.5892, 0.8212], ["N", 0.1184, 0.9303, 0.6512], ["O", 0.8349, 0.3443, 0.9193], ["Si", 0.4756, 0.3157, 0.8218], ["O", 0.5721, 0.8384, 0.7447], ["O", 0.7899, 0.6104, 0.7093], ["O", 0.9754, 0.6684, 0.9188], ["O", 0.658, 0.6084, 0.906], ["O", 0.4258, 0.3654, 0.8485], ["Nb", 0.1988, 0.6987, 0.7128], ["O", 0.6457, 0.0145, 0.6402], ["O", 0.1833, 0.8447, 0.7135], ["Si", 0.2219, 0.2455, 0.7846], ["O", 0.1595, 0.9902, 0.9219], ["Nb", 0.0171, 0.8348, 0.9433], ["O", 0.0124, 0.5489, 0.705], ["O", 0.3322, 0.8294, 0.9228], ["O", 0.0242, 0.2325, 0.7195], ["O", 0.8205, 0.2914, 0.6886], ["Nb", 0.3002, 0.7641, 0.7833], ["O", 0.6801, 0.2892, 0.595], ["O", 0.5746, 0.3849, 0.6341], ["Nb", 0.3849, 0.6, 0.6762], ["O", 0.4633, 0.1666, 0.827], ["O", 0.114, 0.2612, 0.8612], ["Nb", 0.6622, 0.1238, 0.673], ["O", 0.5, 0.1443, 0.9184], ["N", 0.537, 0.0093, 0.5985], ["N", 0.4951, 0.0255, 0.9626], ["O", 0.9505, 0.0746, 0.652], ["O", 0.6384, 0.4268, 0.8167], ["O", 0.6833, 0.8451, 0.9618], ["O", 0.1786, 0.5585, 0.9193], ["Nb", 0.7588, 0.7568, 0.8787], ["O", 0.951, 0.4861, 0.5987], ["O", 0.2014, 0.0902, 0.8603], ["O", 0.7783, 0.5921, 0.5979], ["O", 0.008, 0.913, 0.8201], ["O", 0.2113, 0.1942, 0.6396], ["O", 0.358, 0.712, 0.5974], ["Nb", 0.992, 0.5149, 0.9283], ["O", 0.897, 0.5283, 0.6515], ["Si", 0.3257, 0.6846, 0.9329], ["Si", 0.6835, 0.1444, 0.6138], ["O", 0.2034, 0.5712, 0.6759], ["O", 0.3184, 0.4742, 0.7154], ["O", 0.1746, 0.8765, 0.5967], ["Si", 0.563, 0.8453, 0.713], ["O", 0.8076, 0.1456, 0.9634], ["O", 0.1823, 0.6702, 0.8099], ["O", 0.8545, 0.0785, 0.8409], ["Nb", 0.5184, 0.8369, 0.6157], ["O", 0.4668, 0.6814, 0.9237], ["O", 0.4025, 0.7706, 0.7021], ["O", 0.5064, 0.1165, 0.6783], ["O", 0.1496, 0.3173, 0.5981], ["N", 0.1596, 0.8452, 0.9635], ["N", 0.6367, 0.8007, 0.8616], ["O", 0.0188, 0.0226, 0.5997], ["O", 0.2873, 0.2762, 0.9099], ["O", 0.5243, 0.9852, 0.8446], ["O", 0.9348, 0.9072, 0.6964], ["O", 0.0013, 0.1503, 0.92], ["Nb", 0.9699, 0.444, 0.6734], ["O", 0.6513, 0.8173, 0.5976], ["Nb", 0.2727, 0.2672, 0.8729], ["O", 0.3839, 0.46, 0.6564], ["O", 0.8351, 0.7044, 0.9617], ["Nb", 0.348, 0.552, 0.7526], ["Nb", 0.1687, 0.0134, 0.6171], ["O", 0.024, 0.3474, 0.647], ["Nb", 0.0758, 0.0415, 0.6723], ["N", 0.2286, 0.3863, 0.7678], ["Nb", 0.7953, 0.4586, 0.6177], ["Nb", 0.1657, 0.1695, 0.9413], ["Nb", 0.7844, 0.7593, 0.7144], ["Nb", 0.6422, 0.7524, 0.775], ["O", 0.1587, 0.8426, 0.7796], ["O", 0.1852, 0.1508, 0.7573], ["N", 0.8426, 0.1663, 0.601], ["Nb", 0.3513, 0.9951, 0.9393], ["O", 0.4293, 0.9503, 0.7959], ["O", 0.4239, 0.6849, 0.7854], ["O", 0.1818, 0.3077, 0.9639], ["O", 0.5344, 0.5788, 0.7565], ["O", 0.7016, 0.6756, 0.8024], ["O", 0.2169, 0.1717, 0.6968], ["Nb", 0.8358, 0.0234, 0.9367], ["Nb", 0.6667, 0.9415, 0.8373], ["O", 0.7287, 0.2593, 0.6389], ["O", 0.6644, 0.8936, 0.8017], ["Nb", 0.6243, 0.6761, 0.9385], ["O", 0.7025, 0.0503, 0.9187], ["N", 0.9988, 0.0045, 0.9608], ["Nb", 0.1887, 0.263, 0.7265], ["O", 0.9926, 0.5081, 0.9642], ["O", 0.9299, 0.9228, 0.8695], ["O", 0.7976, 0.8061, 0.7519], ["O", 0.4682, 0.7373, 0.6507], ["O", 0.2509, 0.9083, 0.8345], ["Nb", 0.0061, 0.21, 0.6223], ["O", 0.6626, 0.9915, 0.6988], ["Nb", 0.0856, 0.7985, 0.8125], ["O", 0.5996, 0.725, 0.6998], ["O", 0.1142, 0.1768, 0.8093], ["O", 0.3787, 0.2991, 0.7962], ["Nb", 0.4049, 0.3525, 0.6255]]}, "definitions": "The barrier for holes is the channel's valence edge less the insulator's, and that for electrons is the insulator's conduction edge less the channel's. By our own rule, the glass's valence edge passes over one filled level for every 20 anions, which in oxides usually puts it 0.2 to 0.7 eV under the highest, and with nitrogen can put it further. Its conduction edge passes over up to as many empty levels that are spread over fewer than ten atoms.", "run_times": ["r²SCAN and HSE06 on the channel's crystal (4 atoms): 11 s on 16 vCPUs (Intel Xeon).", "melt, quench and vibrations of the glass with PET-MAD, 6 runs (102 atoms): 1,861 to 2,656 s each on 4 vCPUs (AMD EPYC).", "r²SCAN relaxation of the glass in the DFT code, 5 runs (102 atoms): 194 to 635 s each on 16 vCPUs (AMD EPYC).", "levels of the glass in the DFT code, once with HSE06 and twice with dielectric-dependent PBE0, 5 runs (102 atoms): 323 to 523 s each on 16 vCPUs (AMD EPYC).", "r²SCAN relaxation of the glass in the DFT code, with no result: 286 s on 16 vCPUs (AMD EPYC).", "melt and quench of the insulator on the channel with PET-MAD, 10 runs (288 atoms): 863 to 3,225 s each on 16 vCPUs (AMD EPYC, Intel Xeon).", "r²SCAN relaxation of the stack in the DFT code, 10 runs (378 atoms): 411 to 920 s each on 16 vCPUs (AMD EPYC, Intel Xeon)."]}